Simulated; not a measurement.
{"formula": "HAsTeO5", "space_group": "P2_1/c", "property": "Bader charges", "method": {"name": "r²SCAN+rVV10, with Bader's analysis of the density", "program": "our DFT code", "known_error": "In our tests on over 100 crystals, our DFT code's and VASP's mean charges of an element differed by 0.01 e in the median, and by about 0.3 e at most, in perchlorates, where our DFT code's match a calculation with all the electrons."}, "notes": ["A Bader charge is not an oxidation state: in a salt it's usually smaller, and in an alloy it also counts how the atoms share the space.", "Our own script averages the atoms' charges, and gives any maximum of the density on a bond between two like atoms of a non-metal or metalloid to those atoms.", "The values leave out spin–orbit coupling.", "The remaining notes are on the crystal's structure and ground state.", "The gap in r²SCAN+rVV10 is typically 20 to 30% too narrow, by our tests."], "caution": "The crystal's structure or ground state is in some doubt; see the notes after the results.", "values": {"mean_charges_e": {"H": 0.67, "As": 2.85, "Te": 2.55, "O": -1.21}, "mean_basin_volumes_Å3": {"H": 1.3, "As": 7.6, "Te": 16.3, "O": 15.2}}, "structure": {"cell": {"a": 6.237, "b": 4.695, "c": 13.865, "beta": 93.67}, "sites": [["H", "4e", 0.2519, 0.1035, 0.4442], ["As", "4e", 0.1462, 0.6644, 0.3863], ["Te", "4e", 0.3574, 0.6498, 0.6763], ["O", "4e", 0.1065, 0.0723, 0.0937], ["O", "4e", 0.1364, 0.6719, 0.7751], ["O", "4e", 0.2349, 0.5937, 0.9716], ["O", "4e", 0.3155, 0.1123, 0.8964], ["O", "4e", 0.4327, 0.229, 0.2116]], "relaxed_in": "r²SCAN+rVV10", "starting_structure": "a calculated one from the Materials Project"}, "ground_state": {"method": "r²SCAN+rVV10", "program": "our DFT code", "energy_above_hull_meV_per_atom": 0, "magnetic_order": "none"}, "notes_on_the_results": {"notes": ["The remaining notes are on the crystal's structure and ground state.", "Learned potentials relaxed some other structures of this formula and put them higher, and DFT didn't calculate them, so one may still be lower."]}, "run_times": {"this_property": ["Our DFT code, r²SCAN+rVV10 single point with Bader charges (32 atoms, 100 k-points): 23 s on 16 vCPUs (AMD EPYC)."]}}